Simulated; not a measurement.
{"title": "the first reaction of Cl₂ near the Si–Si chain bond of (*Si)(*SiH)SiCl₂, on Si(110), with one H on each top Si atom (after 1 HCl)", "sort": "an etchant's first reaction at a bond", "process": "chemical etching, by neutral molecules or atoms in a vacuum, with no ions, light or solvent", "equation": "the surface + Cl₂(g) → Cl (on a further H81) + Cl (on the site's own Si49 and its neighbour Si56), with the surface's Si49–Si56 (the named bond) and Si58–H81 parted, which frees HCl", "notation": "A star marks an atom that is bound to the rest of the solid, a dot a dangling bond, and (g) one molecule or atom in the gas.", "surface": "Si(110), with one H on each top Si atom. On the reacting Si atom, Cl took the place of H. The surface had already been through (*Si)(*SiH)₂SiCl + HCl(g) → (*Si)(*SiH)SiCl₂ + *SiH₂. Each earlier step gave the lowest such product that a search found, whatever its barrier.", "molecules": ["Cl₂, chlorine"], "method": {"slab": "The slab was cut from the bulk crystal, with 5 atomic layers and an H-capped back. The lowest layer and its H are held. For this record DFT relaxed all but the 24 held atoms of the slab's 86 (Si₆₀H₂₄Cl₂), in a periodic cell of 11.53 by 10.87 Å at 90° (1.25 nm²) that is 27.5 Å high. The cell's sides and the held atoms' places were set beforehand, with our DFT code, another plane-wave PAW code.", "dft": "Plane-wave PAW DFT in VASP 6.6.1, with a cutoff of 500 eV, a 2×2 mesh of k-points shifted from Γ by 0.5 and 0.5 of a step, Gaussian smearing of 0.01 eV and a dipole correction. Each gas is one molecule in a box, at the same cutoff. The PAW datasets are VASP's Cl_h, H_GW and Si, whose projectors are applied in real space on slabs. Structures were converged on r²SCAN+rVV10's own forces, to 0.03 eV/Å unless a doubt says otherwise, by our optimiser, in which a learned potential only chooses the next point. Each energy is then a single point from a fresh start, with its total moment held at a whole number. Where a closed shell on a slab had orbitals that polarise easily, or a narrow gap, a start with opposed moments was tried too, and a triplet if that won, if the gap was narrow or, in r²SCAN+rVV10, if one atom had filled and empty levels close together. A molecule with a small gap was tried at other total moments. Other methods began from r²SCAN+rVV10's moments, and on a slab kept an open shell's total. The lowest state is given, and that search can miss a lower one. The values in HSE06-D3(BJ), rev-vdW-DF2 and RPBE are such single points on r²SCAN+rVV10's structures, and not those methods' own minima or saddles. RPBE has no dispersion term, so can put a state that dispersion binds, as it does a large adsorbed molecule, far too high. Short launches in RPBE start each run, seed its spins, and print the charges of r²SCAN+rVV10's orbitals, which they then hold still. Their energies and forces, of which VASP can warn, aren't used. HSE06's exact exchange is on VASP's coarser grid (PRECFOCK = Fast), which by an estimate puts about 1% of such cases off by 0.02 to 0.05 eV, or over 10% of a small value.", "search": "Paths were searched with the potential PET-MAD (PET-MAD-S 1.6, learned from r²SCAN without spin), with D3(BJ) added. From 3 choices of reacting atoms it relaxed 144 poses with the bonds half made, tried to climb from 20 of them to saddles, and drove the bonds from 10 other starts, and found 12 paths, repeats included. The choices were of these sorts: end on; side on. 4 of the lowest paths were then tried in DFT. The record gives one that runs downhill from the gas if there is one, and otherwise the lowest, preferring those without side reactions. Each saddle has a negative curvature in DFT, and was followed down on both sides. A lower path, or another reaction altogether, may exist. Any barrier between the gas and the path's start wasn't searched for in DFT. Beside those counts, a second search from 40 new starts, with another learned potential, offered DFT no further path. Paths that begin after some other reaction were refused.", "zero_point_terms": "They are harmonic, from the vibrations of 8 atoms at and around the reacting bonds, with all the others held. DFT's are from central differences of 0.03 Å, which soften the turning of an X–H, so that a free H₂'s or HF's reads up to about 200i cm⁻¹. "}, "known_errors": ["Where 17 saddles from the same search were set against experiments, mostly for small molecules on silicon and metals, r²SCAN+rVV10's energy from the gas was off by 0.38 eV on average (70% of their mean size), and too low in 16. Against seven measured activation energies of eliminations from silanes, halodisilanes and germanes in the gas, r²SCAN+rVV10 with zero-point terms was off by 0.18 eV on average (8%), and missed our mark on the changes between like reactions (0.28 eV off, or about 100% of their mean size). On those molecules ωB97M-V (7%) and CCSD(T) (5%) met our marks. The highest step of one atom's removal didn't predict the measured activation energies of eight whole etches of Si and SiO₂, and missed our mark. Three of those, all by halogens or their atoms, had a stage for which no path to a stable product was found, and the other five were off by 0.8 eV on average (about 80%). These checks, and any counts of repeated searches, are from calculations in our DFT code, another code. The quickest 26 of 28 steps that were searched afresh in both codes had the same sort of outcome, though in one a search found only a part of the path. Their r²SCAN+rVV10 barriers and other energies differed by a mean 0.018 eV (under 2%), and by at most 0.05 eV but for two reaction energies (0.13 and 0.28 eV), whose searches probably found different products. The other 2 weren't compared.", "In a random 44 steps with a whole barrier, a harder search from another seed moved that by a mean 0.04 eV (3%), and lowered no highest saddle by over 0.05 eV, but in two it found only a barrier 0.3 or 0.5 eV (5 or 48%) higher. Of eight with a partial or stray path, it lowered one by 1.05 eV (75% of those barriers' mean). Of 11 with no barrier, it gave a saddle in one. ", "Energies are electronic ones, extrapolated to no smearing, with no zero-point, thermal or entropy terms and no spin–orbit coupling. They hold for this slab and coverage, and the slab's size wasn't varied for this case.", "A surface that earlier steps prepared may not be in its lowest form. ", "Only this bond was searched, so the etchant may react more easily at another. ", "An earlier step can leave the site far uphill, by up to 4 eV on diamond and SiC and about 1 eV on H-ended (110) faces of Si and Ge. The next step can relieve that strain, which may then be half or more of its reaction energy."], "doubts": ["Some of these results are doubtful; see the notes after them."], "reacting_bonds": {"mechanism_searched": "A search for the cleavage of just this bond found no path from the whole etchant and surface. So this one asked only for one Cl–Cl bond's parting beside it, and the equation tells what followed.", "how_the_search_began": "end on", "bonds_to_break": ["Cl87–Cl88"], "pairs_that_the_search_drew_together": ["Si49–Cl87"]}, "outcome": "One saddle was found on the path.", "values": [{"quantity": "barrier", "definition": "The energy of the saddle less that of the adsorbed complex. The path itself starts 0.05 eV above the latter, and no barrier between those two was calculated.", "eV": {"r²SCAN+rVV10": 0.42, "HSE06-D3(BJ)": 0.59, "rev-vdW-DF2": 0.32, "RPBE": 0.57}}, {"quantity": "saddle's energy from the gas", "definition": "The energy of the saddle less that of the reactants apart. It's negative where the saddle lies below the gas's level.", "eV": {"r²SCAN+rVV10": 0.16, "HSE06-D3(BJ)": 0.33, "rev-vdW-DF2": 0.04, "RPBE": 0.68}}, {"quantity": "reverse barrier", "definition": "The energy of the saddle less that of the path's end.", "eV": {"r²SCAN+rVV10": 0.9, "HSE06-D3(BJ)": 1.07, "rev-vdW-DF2": 0.74, "RPBE": 0.67}}, {"quantity": "largest rise", "definition": "Each method's own largest rise from one state to a later one, between the reactants and the products, among the states that it calculated. In r²SCAN+rVV10 it's from the adsorbed complex to the saddle.", "eV": {"r²SCAN+rVV10": 0.42, "HSE06-D3(BJ)": 0.59, "rev-vdW-DF2": 0.32, "RPBE": 0.68}}, {"quantity": "adsorption energy", "definition": "The energy of the adsorbed complex less that of the reactants apart. It's negative where the gas binds, before it reacts. Only places near the reacting sites were searched.", "eV": {"r²SCAN+rVV10": -0.26, "HSE06-D3(BJ)": -0.26, "rev-vdW-DF2": -0.27, "RPBE": 0.11}}, {"quantity": "reaction energy", "definition": "The energy of the path's end less that of the reactants apart. It's negative where the step releases energy. The product is the minimum in which this path ends, and may not be the lowest.", "eV": {"r²SCAN+rVV10": -0.74, "HSE06-D3(BJ)": -0.74, "rev-vdW-DF2": -0.69, "RPBE": 0.01}}], "states": {"about": "All of these are r²SCAN+rVV10's, unless a key names another method. An atom's number is its place in the cell, and a bonded neighbour is any atom within about 1.3 times the sum of the covalent radii, which at a saddle can be a mere contact. Energies count from the surface before the step, with any arriving gas far away. An imaginary wavenumber is from DFT's curvature along a direction that the optimiser's model gave, so its size is roughly a lower limit. Stiff vibrations are the harmonic ones above 1300 cm⁻¹, of the atoms around the reacting bonds alone. A slab's gap and edges are those of the whole thin slab at its k-points, surface states and underside included, so they aren't the material's own. Those points omit Γ, so they can overstate even the slab's gap, and serve only to compare states. Where a molecule has no bound empty level, its LUMO is a state of its box. The dipole is the whole cell's, and is positive where its positive end is on top. Bader's charges are left out where their basins were doubtful, and on a slab with covalent bonds between like atoms, where their signs can mislead. Hirshfeld's are on another scale, and are usually several times smaller. ", "in_order": [{"state": "the surface before the step", "is": "a minimum", "stiff_vibrations_per_cm": [2158], "bonded_neighbours_Å": {"Si49": "Cl85 2.10, Cl84 2.10, Si56 2.36, Si46 2.44"}, "hirshfeld_charges_e": {"Si49": 0.18}, "gap_eV": {"r²SCAN+rVV10": 2.03, "HSE06-D3(BJ)": 2.47}, "band_edges_from_the_vacuum_eV": {"r²SCAN+rVV10": {"highest_filled": -5.55, "lowest_empty": -3.52}, "HSE06-D3(BJ)": {"highest_filled": -5.81, "lowest_empty": -3.34}}, "dipole_e_Å": -0.19}, {"state": "the arriving gas", "is": "a molecule of Cl₂", "lengths_Å": {"Cl87–Cl88": 1.99}, "bonded_neighbours_Å": {"Cl87": "Cl88 1.99", "Cl88": "Cl87 1.99"}, "hirshfeld_charges_e": {"Cl87": 0.0, "Cl88": 0.0}, "homo_lumo_gap_eV": {"r²SCAN+rVV10": 3.5, "HSE06-D3(BJ)": 4.8}}, {"state": "the adsorbed complex", "is": "a minimum off the path, the lowest that was found with the gas whole, which may lie at another site", "energy_eV": -0.26, "lengths_Å": {"Cl87–Cl88": 2.0, "Cl87–Cl85": 3.08, "Cl87–H79": 2.93}, "stiff_vibrations_per_cm": [2181], "bonded_neighbours_Å": {"H79": "Si56 1.49", "Cl85": "Si49 2.12", "Cl87": "Cl88 2.00", "Cl88": "Cl87 2.00"}, "hirshfeld_charges_e": {"H79": -0.07, "Cl85": -0.06, "Cl87": 0.03, "Cl88": 0.01}, "gap_eV": {"r²SCAN+rVV10": 1.56, "HSE06-D3(BJ)": 2.36}, "dipole_e_Å": -0.24}, {"state": "the path's start", "is": "a minimum", "energy_eV": -0.21, "lengths_Å": {"Cl87–Cl88": 2.0, "Si49–Cl87": 3.74}}, {"state": "the saddle", "is": "a saddle", "energy_eV": 0.16, "lengths_Å": {"Cl87–Cl88": 2.16, "Si49–Cl87": 2.67}, "stiff_vibrations_per_cm": [2172], "bonded_neighbours_Å": {"Si49": "H86 1.89, Cl85 2.09, Cl84 2.10, Cl87 2.67, Si56 2.51, Si46 2.52", "Cl87": "Cl88 2.16, Si49 2.67", "Cl88": "Cl87 2.16"}, "hirshfeld_charges_e": {"Si49": 0.2, "Cl87": 0.04, "Cl88": -0.11}, "gap_eV": {"r²SCAN+rVV10": 1.15, "HSE06-D3(BJ)": 1.62}, "dipole_e_Å": -0.51}, {"state": "the path's end", "is": "a minimum", "energy_eV": -0.74, "lengths_Å": {"Cl87–Cl88": 3.71, "Si49–Cl87": 2.34}, "stiff_vibrations_per_cm": [2239], "bonded_neighbours_Å": {"Si49": "H86 1.66, Cl85 2.05, Cl84 2.09, Cl87 2.34, Si46 2.46", "Cl87": "Si56 2.17, Si49 2.34", "Cl88": "H81 1.36"}, "hirshfeld_charges_e": {"Si49": 0.27, "Cl87": 0.07, "Cl88": -0.18}, "gap_eV": {"r²SCAN+rVV10": 1.58, "HSE06-D3(BJ)": 2.04}, "dipole_e_Å": -0.5, "other_bonds_since_the_reactants": "Si56–Cl87 and H81–Cl88 formed, and Si49–Si56 and Si58–H81 parted"}]}, "structures": {"about": "Positions in Å of the reacting groups and the atoms that hold them, with the vacuum along +z. The minima and saddles are r²SCAN+rVV10's. The slab is periodic in its plane, so two bonded atoms may be printed a cell apart.", "the path's start": "Si46 5.70 2.66 13.17; Si49 5.35 3.74 15.34; Si56 3.76 5.45 14.94; H81 7.71 6.47 15.96; Cl84 4.08 2.69 16.65; Cl85 6.92 3.63 16.72; H86 6.53 4.99 14.47; Cl87 5.17 6.46 17.90; Cl88 6.70 6.63 19.19", "the saddle": "Si46 5.67 2.72 13.21; Si49 5.38 3.79 15.47; Si56 3.65 5.53 14.95; H81 7.95 6.50 16.00; Cl84 4.08 2.80 16.79; Cl85 7.07 3.21 16.56; H86 6.57 5.01 14.66; Cl87 5.37 5.95 17.04; Cl88 6.49 6.81 18.68", "the path's end": "Si46 5.75 2.68 13.14; Si49 5.89 3.66 15.39; Si56 3.28 5.85 14.95; H81 7.84 6.79 17.00; Cl84 4.29 2.70 16.34; Cl85 7.26 3.20 16.85; H86 6.86 4.80 14.69; Cl87 5.03 5.67 16.23; Cl88 7.67 7.36 18.22"}, "notes_on_the_results": {"doubts": ["By the path's end, Si49–Si56 and Si58–H81 parted too. The search didn't ask for that, and the energies include it."]}, "run_times": ["r²SCAN+rVV10 relaxation in VASP, with the learned potential PET-MAD choosing the steps, 2 runs (84 atoms): 449 to 539 s each on 16 vCPUs (AMD EPYC).", "r²SCAN+rVV10 single point in VASP, after a rough start in RPBE, 13 runs (84 to 88 atoms): 183 to 952 s each on 32 vCPUs (AMD EPYC, Intel Xeon).", "search for the lowest product with the learned potential PET-MAD and D3(BJ), 2 runs (86 to 88 atoms): 197 to 359 s each on 16 vCPUs (AMD EPYC).", "r²SCAN+rVV10 relaxation of a molecule in VASP, with the learned potential PET-MAD choosing the steps, 2 runs (2 atoms): 57 to 92 s each on 8 vCPUs (AMD EPYC).", "r²SCAN+rVV10 single point of a molecule in VASP, after a rough start in RPBE, 2 runs (2 atoms): 91 to 130 s each on 8 vCPUs (AMD EPYC).", "r²SCAN+rVV10 relaxation in VASP, with the learned potential PET-MAD choosing the steps, 8 runs (86 to 88 atoms): 237 to 720 s each on 32 vCPUs (AMD EPYC, Intel Xeon).", "relaxations with the learned potential PET-MAD and D3(BJ) (86 atoms): 115 s on 8 vCPUs (AMD EPYC).", "search for the step's paths with the learned potential PET-MAD and D3(BJ), 2 runs (88 atoms): 3,338 to 3,689 s each on 16 vCPUs (AMD EPYC).", "starts for a second search with the learned potential PET-MAD and D3(BJ), 2 runs (88 atoms): 237 to 397 s each on 8 vCPUs (AMD EPYC, Intel Xeon).", "searches for saddles and their ends with a learned potential, and not DFT, 2 runs (88 atoms): 187 to 283 s each on one shared H100.", "r²SCAN+rVV10 search for saddles and their ends in VASP, with the learned potential PET-MAD choosing the steps (88 atoms): 6,754 s on 32 vCPUs (AMD EPYC).", "rev-vdW-DF2 single point of a molecule in VASP, after a rough start in RPBE (2 atoms): 137 s on 8 vCPUs (AMD EPYC).", "RPBE single point of a molecule in VASP, after a rough start in RPBE (2 atoms): 50 s on 8 vCPUs (AMD EPYC).", "HSE06-D3(BJ) single point of a molecule in VASP, after a rough start in RPBE (2 atoms): 31 s on 8 vCPUs (AMD EPYC).", "rev-vdW-DF2 single point in VASP, after a rough start in RPBE, 4 runs (86 to 88 atoms): 182 to 891 s each on 16 vCPUs (AMD EPYC, Intel Xeon).", "RPBE single point in VASP, after a rough start in RPBE, 4 runs (86 to 88 atoms): 172 to 443 s each on 16 vCPUs (AMD EPYC, Intel Xeon).", "HSE06-D3(BJ) single point in VASP, after a rough start in RPBE, 4 runs (86 to 88 atoms): 963 to 1,727 s each on 32 vCPUs (AMD EPYC, Intel Xeon).", "r²SCAN+rVV10 force constants by finite differences in VASP, 4 runs (86 to 88 atoms): 3,348 to 9,999 s each on 32 vCPUs (AMD EPYC, Intel Xeon).", "r²SCAN+rVV10 force constants by finite differences in VASP (2 atoms): 271 s on 8 vCPUs (AMD EPYC).", "search for open lines to the bond with the learned potential PET-MAD and D3(BJ) (88 atoms): 661 s on 16 vCPUs (AMD EPYC)."]}